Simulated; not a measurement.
{"formula": "Mn6Co5Ni", "space_group": "Immm", "property": "plasma frequency and Fermi velocity", "method": {"name": "r²SCAN", "program": "The DFT code and BoltzTraP2 26.3.1", "known_error": "In our tests on 28 metals, its plasma frequencies missed the measured ones by 13% in the median and were mostly too high, most of all in the magnets Fe and FeSn, at 1.7 and 2.6 times the measured."}, "notes": ["BoltzTraP2 interpolated the bands from 14700 irreducible k-points. The sums over the Fermi surface are at 300 K, without spin–orbit coupling. The plasma frequency is Drude's, unscreened. All electrons are taken to have one mean free path λ, which isn't calculated. Correlations that make electrons heavier are left out.", "These are the figures of the magnetic order that is given, and can change much with that order.", "The remaining notes are on the crystal's structure and ground state.", "r²SCAN puts the magnetic metals Cr, Fe and Co too low in energy beside many of their compounds, so one that has been made can seem unstable, most of all where that element is among its competing phases.", "r²SCAN can give a metal moments that are too large, or that the real one lacks, and can choose the wrong order.", "r²SCAN's large moments on Mn made several metals' volumes over 5% too large in our tests."], "caution": "Some of these results are doubtful; see the notes after them.", "structure": {"cell": {"a": 4.037, "b": 5.711, "c": 12.104}, "sites": [["Mn", "4g", 0, 0.2462, 0], ["Mn", "8l", 0, 0.2519, 0.3319], ["Co", "2b", 0, 0.5, 0.5], ["Co", "4i", 0, 0, 0.1666], ["Co", "4j", 0.5, 0, 0.3351], ["Ni", "2c", 0.5, 0.5, 0]], "relaxed_in": "r²SCAN", "starting_structure": "a calculated one from the Alexandria database"}, "values": {"plasma_frequency_eV": 3.65, "rms_fermi_velocity_1e5_m_per_s": 2.94, "resistivity_times_mean_free_path_1e-16_ohm_m2": 12.4, "lowest_plasma_frequency_eV": 3.54, "highest_plasma_frequency_eV": 3.85, "resistivity_times_mean_free_path_along_best_axis_1e-16_ohm_m2": 11.6, "resistivity_times_mean_free_path_along_worst_axis_1e-16_ohm_m2": 12.9, "spin_polarisation_of_current_percent": 72}, "ground_state": {"method": "r²SCAN", "program": "dft", "energy_above_hull_meV_per_atom": 55, "magnetic_order": "ferromagnetic"}, "notes_on_the_results": {"notes": ["The plasma frequency is 3.85 eV along a, 3.54 along c and 3.54 along b, with a root mean square of 3.65.", "The resistivity times λ is 11.6 × 10⁻¹⁶ Ω m² along a, 12.8 along c and 12.9 along b, with a harmonic mean of 12.4.", "The mean plasma frequency is 3.38 eV for the majority spin and 1.37 eV for the minority spin, which add in squares. In these sums the two spins have 0.63 and 0.05 states per eV and atom, with root-mean-square velocities of 2.84 and 3.91 × 10⁵ m/s. With one relaxation time, the current's spin polarisation is 72%, in favour of the majority spin.", "These figures aren't quite converged: between the two densest k-meshes that were used, the lowest, the middle and the highest plasma frequency differ by 0.12, 0.08 and 0.15 eV, and their root mean square by 3%."]}, "run_times": {"this_property": ["r²SCAN single point with band energies, 77 runs (12 atoms, 576 k-points, spin-polarised): from 22 s (bands at 320 k-points) to 87 s (bands at 319 k-points) on 16 vCPUs, summing to 46 min.", "BoltzTraP2, band interpolation and Boltzmann transport, 4 runs (12 atoms, 20 bands): from 8 s (639 irreducible k-points) to 23 s (1,734 irreducible k-points) on 4 vCPUs (AMD EPYC), summing to 53 s.", "BoltzTraP2, band interpolation and Boltzmann transport, 2 runs (12 atoms, 20 bands): 89 s (5,117 irreducible k-points) and 14 min (14,700 irreducible k-points) on 32 vCPUs (Intel Xeon).", "Together these used 20 vCPU-hours."]}}